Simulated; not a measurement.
{"subject": "A step of wet etching: the Si–Si bond of Si(OH)₃–SiH₃, attacked in water by HO₂⁻, keeping its O–O bond, with 3 further water molecules", "context": "The cluster is a free molecule that stands for one site of silicon, with no lattice to hold it. The etchant is met in the SC-1 clean. Clusters and etchants are crossed systematically, so this needn't be a workable etch, and one step's rate isn't a film's etch rate.", "cluster_smiles": "O[Si:1](O)(O)[SiH3:2]", "etchant_smiles": "[O-:3]O", "numbered_atoms": "1 is the centre, 2 leaves it, and 3 or an atom like it attacks. Protons on N, O, S and halogens are free to move, so the names are of the starting forms.", "total_charge": -1, "method": {"search": "A learned potential (OrbMol-v2), with a correction for the solvent that we fitted to DFT, searched at random for the complexes, intermediates and saddles, with protons passing directly or by way of the other molecules. It kept only paths on which the named etchant breaks the named bond, though a water may bind the centre too, and which leave the cluster's other bonds whole. So an attack by another of the molecules, on another bond or on a capping group may be faster. Most of that search ran on a quicker network that we taught to copy the potential, which then refined the lowest. All structures are closed shells, so no path by way of radicals, or of the solid's own electrons and holes, was searched.", "structures_and_vibrations": "B3LYP-D4 in PySCF, in a C-PCM continuum of water with SMD's radii (but at least 2 Å for metals), then converged the lowest candidates, followed each saddle downhill to both its ends by relaxations in short steps, and gave the vibrations, by differences of its forces. Its basis is def2-SVP on H to F, and def2-TZVP on heavier atoms without the main groups' f functions, with diffuse functions on N, chalcogens and halogens. Every structure, vibration and energy here is from DFT or beyond. ", "energies": "Final energies are single points by PySCF, in the def2-TZVPD basis with density fitting, in SMD's continuum of water at 25 °C, with SMD18's radii for Br and I and at least 2 Å for each metal. Elements past Kr have def2's scalar-relativistic core potentials, and there is no other relativity, no spin–orbit coupling and no counterpoise correction. The second continuum is C-PCM, with 1.2 times the van der Waals radii (1.32 Å for H, and at least 2.4 Å for metals) and no surface tensions. The values in a vacuum are on the same structures. There most ions with two or more negative charges don't bind their last electrons, which only the basis holds in. CCSD(T) is a composite estimate of its basis limit in a vacuum, with ωB97M-V's solvation energy added: Hartree–Fock in quadruple zeta, MP2's correlation extrapolated from triple and quadruple zeta (both by PySCF), and Psi4's DLPNO-CCSD(T) less its local MP2 in triple zeta, with its normal cut-offs, but for a tight one on pairs and looser ones on triples. The bases are jun-cc-pV(n+d)Z for H, B to F and Al to Cl, cc-pwCVnZ for the d block, and aug-cc-pwCVnZ less its highest diffuse shell for the heavier p block, with core potentials from Cu on. The d block's outer cores and the heavier p block's d shells are correlated, and other cores are frozen. On 14 small reactions of ours, the local approximation was 0.014 eV (0.6% of their mean size) from canonical CCSD(T) on average, and at most 0.04 eV (3%), and bound every complex a little too weakly.", "charges_and_bond_orders": "Charges, Wiberg's bond orders (both in intrinsic atomic orbitals) and frontier levels are ωB97M-V's in SMD. Atoms are numbered by their lines in that point's own structure, and angles are in degrees.", "free_energies": "A free energy adds to each method's energy the zero-point and thermal terms of a rigid rotor and harmonic oscillator, with Grimme's free-rotor entropy for soft modes, at 1 mol/L. Each state is the lowest arrangement that was found for it, with no symmetry number or entropy of conformers, so values are for one bond. Changes of conformer and of hydrogen bonds, the moves of protons away from an intermediate's centre or within the reactants' and products' complexes, and a metal's uptake of water are all taken to be fast.", "barriers_and_rates": "The barrier is the largest rise in free energy along the path, from the separate reactants, their complex, or any intermediate that is reached before that rise's top. B3LYP-D4, with estimated thermal terms, judges which minima off the path are so reached. But where such a minimum seemed deep enough to raise the barrier, and its way in lay within about 30 kJ/mol of that top, ωB97M-V at 25 °C settles it for all methods. Every method's barrier is along the path that is lowest by ωB97M-V, which needn't be its own lowest. Rates are Eyring's, with no tunnelling or recrossing. The continuum is that of pure water at 25 °C at every temperature, which is a rough stand-in for a hot or concentrated bath, and its own entropy is counted in the energy. Bringing molecules together costs a gas's entropy here, so a barrier from the separate reactants probably grows too fast with temperature, by roughly 15 kJ/mol in 100 K, and these rates give no reliable activation energy."}, "known_errors": "These calculations missed their check against measurements, in every method. On 31 measured rates of molecules in water, ωB97M-V's barriers are 13 kJ/mol (17%) off on average, which is over a hundredfold in rate. It orders 49 of 53 clearly different pairs of molecules' rates rightly, but its differences are about as far off as the measured ones are large. Against 19 etch rates of Si, Ge and their compounds, each taken as one site's barrier, it's 27 kJ/mol (30%) off, and orders only 16 of 21 clear pairs rightly, so it doesn't predict selectivities. Its 22 activation energies are 30 kJ/mol (51%) too low on average. No molecule tested an oxidation, fluoride's attack on Si, or any bond of Si or Ge but Si–O, and nothing tested HfO₂, ZrO₂, a low-k film or any III–V compound but AlN. For Si–Si and Si–H bonds, ωB97M-V's barriers are 4 kJ/mol (5%) off on average against five etch rates of silicon, in baths with no oxidant. In our own tests, three new searches in place of the one, with an earlier and less thorough way of following them up, moved 102 barriers by 4 kJ/mol (6%) on average, 13 of them by over 10, and by at most 26. Converging and vibrating the structures again in a triple-zeta basis on every atom moved 21 smaller cases' barriers by 1.2 kJ/mol (1.4%) on average, and by at most 4. The forces leave out the grid's response. Adding it, on a finer grid, moved 34 structures' free energies by 0.3 kJ/mol on average (0.4% of a typical barrier), and by at most 3.", "separate_reactants": {"about": "The zero of every level is the cluster alone at 1 mol/L, and the etchant together with its waters at 1 mol/L, each in the continuum. The etchant's waters are arranged as in a further search, for forms with fewer hydrogen bonds, whose softer vibrations lower the free energy. ", "cluster": {"centre": "Si2", "centre's_charge": 1.56, "centre's_neighbours": [{"atoms": "Si2–Si5", "group": "SiH₃, which leaves", "length_ang": 2.341, "bond_order": 0.9, "charge": 0.3}, {"atoms": "Si2–O1", "group": "OH", "length_ang": 1.649, "bond_order": 0.74, "charge": -0.91, "hydrogen_bonds_accepted": 0, "angle_from_the_leaving_atom": 114}, {"atoms": "Si2–O3", "group": "OH", "length_ang": 1.648, "bond_order": 0.76, "charge": -0.91, "hydrogen_bonds_accepted": 0, "angle_from_the_leaving_atom": 105}, {"atoms": "Si2–O4", "group": "OH", "length_ang": 1.649, "bond_order": 0.74, "charge": -0.91, "hydrogen_bonds_accepted": 0, "angle_from_the_leaving_atom": 114}], "highest_filled_eV": -10.131, "lowest_empty_eV": 0.69}, "etchant_with_its_waters": {"molecules": "HO₂⁻ + 3 H₂O", "highest_filled_eV": -8.871, "imaginary_modes_counted_as_real_per_cm": ["54i"]}}, "mechanism": "associative: the centre takes a new group, and the bond breaks afterwards", "lowest_path_found": [{"point": "the reactants' complex", "molecules": "Si₂H₅O₃⁻ + H₂O₂ + 3 H₂O", "free_energy_at_25_C_kJ_per_mol": {"ωB97M-V": -3.2, "PBE0-D3(BJ)": -8.3, "r²SCAN-D4": -11.3, "LC-ωPBE-D3(BJ)": -0.2, "CCSD(T)": -2.2, "ωB97M-V in C-PCM": -9.0}, "energy_without_thermal_terms_by_ωB97M-V_kJ_per_mol": -79.7, "centre": "Si2", "centre's_charge": 1.54, "centre's_neighbours": [{"atoms": "Si2–Si5", "group": "SiH₃, which leaves", "length_ang": 2.354, "bond_order": 0.86, "charge": 0.23}, {"atoms": "Si2–O1", "group": "OH", "length_ang": 1.663, "bond_order": 0.71, "charge": -0.94, "hydrogen_bonds_accepted": 0, "angle_from_the_leaving_atom": 109}, {"atoms": "Si2–O3", "group": "O", "length_ang": 1.601, "bond_order": 0.91, "charge": -1.03, "hydrogen_bonds_accepted": 3, "angle_from_the_leaving_atom": 111}, {"atoms": "Si2–O4", "group": "OH", "length_ang": 1.668, "bond_order": 0.7, "charge": -0.92, "hydrogen_bonds_accepted": 0, "angle_from_the_leaving_atom": 109}]}, {"point": "saddle 1", "what": "Between the two ends of its descents, Si2–O6 forms.", "unstable_mode_per_cm": "85i", "that_mode_mostly_changes": ["Si2–O6"], "free_energy_at_25_C_kJ_per_mol": {"ωB97M-V": 29.1, "PBE0-D3(BJ)": 31.0, "r²SCAN-D4": 25.6, "LC-ωPBE-D3(BJ)": 37.2, "CCSD(T)": 34.7, "ωB97M-V in C-PCM": 22.2}, "energy_without_thermal_terms_by_ωB97M-V_kJ_per_mol": -49.7, "centre": "Si2", "centre's_charge": 1.53, "centre's_neighbours": [{"atoms": "Si2–Si5", "group": "SiH₃, which leaves", "length_ang": 2.329, "bond_order": 0.89, "charge": 0.29}, {"atoms": "Si2–O1", "group": "OH", "length_ang": 1.671, "bond_order": 0.7, "charge": -0.93, "hydrogen_bonds_accepted": 0, "angle_from_the_leaving_atom": 117}, {"atoms": "Si2–O3", "group": "OH", "length_ang": 1.683, "bond_order": 0.69, "charge": -0.94, "hydrogen_bonds_accepted": 0, "angle_from_the_leaving_atom": 103}, {"atoms": "Si2–O4", "group": "OH", "length_ang": 1.659, "bond_order": 0.73, "charge": -0.94, "hydrogen_bonds_accepted": 0, "angle_from_the_leaving_atom": 117}, {"atoms": "Si2–O6", "group": "O(O)", "length_ang": 2.39, "bond_order": 0.18, "charge": -0.59, "hydrogen_bonds_accepted": 1, "angle_from_the_leaving_atom": 75}]}, {"point": "intermediate 1", "what": "an adduct", "molecules": "Si₂H₇O₅⁻ + 3 H₂O", "free_energy_at_25_C_kJ_per_mol": {"ωB97M-V": 12.4, "PBE0-D3(BJ)": 16.8, "r²SCAN-D4": 8.2, "LC-ωPBE-D3(BJ)": 24.4, "CCSD(T)": 14.9, "ωB97M-V in C-PCM": 3.5}, "energy_without_thermal_terms_by_ωB97M-V_kJ_per_mol": -74.0, "centre": "Si2", "centre's_charge": 1.53, "centre's_neighbours": [{"atoms": "Si2–Si5", "group": "SiH₃, which leaves", "length_ang": 2.375, "bond_order": 0.82, "charge": 0.25}, {"atoms": "Si2–O1", "group": "OH", "length_ang": 1.691, "bond_order": 0.69, "charge": -0.94, "hydrogen_bonds_accepted": 0, "angle_from_the_leaving_atom": 127}, {"atoms": "Si2–O3", "group": "OH", "length_ang": 1.747, "bond_order": 0.59, "charge": -0.96, "hydrogen_bonds_accepted": 0, "angle_from_the_leaving_atom": 88}, {"atoms": "Si2–O4", "group": "OH", "length_ang": 1.705, "bond_order": 0.64, "charge": -0.89, "hydrogen_bonds_accepted": 1, "angle_from_the_leaving_atom": 119}, {"atoms": "Si2–O6", "group": "O(O)", "length_ang": 1.844, "bond_order": 0.48, "charge": -0.55, "hydrogen_bonds_accepted": 1, "angle_from_the_leaving_atom": 82}]}, {"point": "saddle 2", "what": "Between the two ends of its descents, Si2–Si5 breaks.", "unstable_mode_per_cm": "118i", "that_mode_mostly_changes": ["Si2–Si5"], "free_energy_at_25_C_kJ_per_mol": {"ωB97M-V": 38.6, "PBE0-D3(BJ)": 45.9, "r²SCAN-D4": 42.4, "LC-ωPBE-D3(BJ)": 62.3, "CCSD(T)": 47.3, "ωB97M-V in C-PCM": 26.8}, "energy_without_thermal_terms_by_ωB97M-V_kJ_per_mol": -34.4, "centre": "Si2", "centre's_charge": 1.84, "centre's_neighbours": [{"atoms": "Si2–Si5", "group": "SiH₃, which leaves", "length_ang": 3.162, "bond_order": 0.27, "charge": -0.24}, {"atoms": "Si2–O1", "group": "OH", "length_ang": 1.647, "bond_order": 0.74, "charge": -0.91, "hydrogen_bonds_accepted": 0, "angle_from_the_leaving_atom": 83}, {"atoms": "Si2–O3", "group": "OH", "length_ang": 1.657, "bond_order": 0.71, "charge": -0.88, "hydrogen_bonds_accepted": 1, "angle_from_the_leaving_atom": 82}, {"atoms": "Si2–O4", "group": "OH", "length_ang": 1.647, "bond_order": 0.74, "charge": -0.91, "hydrogen_bonds_accepted": 0, "angle_from_the_leaving_atom": 82}, {"atoms": "Si2–O6", "group": "O(O)", "length_ang": 1.705, "bond_order": 0.6, "charge": -0.55, "hydrogen_bonds_accepted": 1, "angle_from_the_leaving_atom": 175}]}, {"point": "intermediate 2", "what": "an intermediate with the bond broken and a new group on the centre", "molecules": "SiH₄O₅ + SiH₃⁻ + 3 H₂O", "free_energy_at_25_C_kJ_per_mol": {"ωB97M-V": 6.8, "PBE0-D3(BJ)": 10.6, "r²SCAN-D4": 1.5, "LC-ωPBE-D3(BJ)": 30.5, "CCSD(T)": 15.1, "ωB97M-V in C-PCM": -4.1}, "energy_without_thermal_terms_by_ωB97M-V_kJ_per_mol": -63.6, "centre": "Si2", "centre's_charge": 1.94, "centre's_neighbours": [{"atoms": "Si2–Si5", "group": "SiH₃, which leaves", "length_ang": 4.134, "bond_order": 0, "charge": -0.27}, {"atoms": "Si2–O1", "group": "OH", "length_ang": 1.634, "bond_order": 0.75, "charge": -0.91, "hydrogen_bonds_accepted": 1, "angle_from_the_leaving_atom": 48}, {"atoms": "Si2–O3", "group": "OH", "length_ang": 1.632, "bond_order": 0.75, "charge": -0.91, "hydrogen_bonds_accepted": 0, "angle_from_the_leaving_atom": 89}, {"atoms": "Si2–O4", "group": "OH", "length_ang": 1.615, "bond_order": 0.81, "charge": -0.94, "hydrogen_bonds_accepted": 0, "angle_from_the_leaving_atom": 158}, {"atoms": "Si2–O6", "group": "O(O)", "length_ang": 1.682, "bond_order": 0.64, "charge": -0.58, "hydrogen_bonds_accepted": 0, "angle_from_the_leaving_atom": 78}]}, {"point": "saddle 3", "what": "Between the two ends of its descents, H17 moves from O7 to Si5.", "unstable_mode_per_cm": "964i", "that_mode_mostly_changes": ["O7–H17", "Si5–H17"], "free_energy_at_25_C_kJ_per_mol": {"ωB97M-V": 11.8, "PBE0-D3(BJ)": 13.9, "r²SCAN-D4": -0.3, "LC-ωPBE-D3(BJ)": 32.9, "CCSD(T)": 19.6, "ωB97M-V in C-PCM": 2.2}, "energy_without_thermal_terms_by_ωB97M-V_kJ_per_mol": -45.3, "centre": "Si2", "centre's_charge": 1.94, "centre's_neighbours": [{"atoms": "Si2–Si5", "group": "SiH₃, which leaves", "length_ang": 4.816, "bond_order": 0, "charge": -0.01}, {"atoms": "Si2–O1", "group": "OH", "length_ang": 1.623, "bond_order": 0.78, "charge": -0.94, "hydrogen_bonds_accepted": 0, "angle_from_the_leaving_atom": 74}, {"atoms": "Si2–O3", "group": "OH", "length_ang": 1.644, "bond_order": 0.72, "charge": -0.92, "hydrogen_bonds_accepted": 0, "angle_from_the_leaving_atom": 119}, {"atoms": "Si2–O4", "group": "OH", "length_ang": 1.619, "bond_order": 0.79, "charge": -0.94, "hydrogen_bonds_accepted": 0, "angle_from_the_leaving_atom": 128}, {"atoms": "Si2–O6", "group": "O(O)", "length_ang": 1.667, "bond_order": 0.67, "charge": -0.61, "hydrogen_bonds_accepted": 0, "angle_from_the_leaving_atom": 39}], "other_changing_bonds": [{"atoms": "Si5–H17", "length_ang": 1.855, "bond_order": 0.53}, {"atoms": "O7–H17", "length_ang": 1.214, "bond_order": 0.41}]}, {"point": "the products' complex", "molecules": "SiH₃O₅⁻ + SiH₄ + 3 H₂O", "free_energy_at_25_C_kJ_per_mol": {"ωB97M-V": -86.5, "PBE0-D3(BJ)": -65.5, "r²SCAN-D4": -84.7, "LC-ωPBE-D3(BJ)": -67.1, "CCSD(T)": -81.3, "ωB97M-V in C-PCM": -88.0}, "energy_without_thermal_terms_by_ωB97M-V_kJ_per_mol": -155.9, "centre": "Si2", "centre's_charge": 1.86, "centre's_neighbours": [{"atoms": "Si2–Si5", "group": "SiH₄, which leaves", "length_ang": 4.158, "bond_order": 0, "charge": 0.57}, {"atoms": "Si2–O1", "group": "OH", "length_ang": 1.648, "bond_order": 0.72, "charge": -0.95, "hydrogen_bonds_accepted": 0}, {"atoms": "Si2–O3", "group": "OH", "length_ang": 1.657, "bond_order": 0.71, "charge": -0.93, "hydrogen_bonds_accepted": 0}, {"atoms": "Si2–O4", "group": "O", "length_ang": 1.574, "bond_order": 1.02, "charge": -1.14, "hydrogen_bonds_accepted": 1}, {"atoms": "Si2–O6", "group": "O(O)", "length_ang": 1.705, "bond_order": 0.6, "charge": -0.59, "hydrogen_bonds_accepted": 0}]}], "barrier": {"at_25_C_kJ_per_mol": {"ωB97M-V": 41.8, "PBE0-D3(BJ)": 54.2, "r²SCAN-D4": 53.7, "LC-ωPBE-D3(BJ)": 62.5, "CCSD(T)": 49.5, "ωB97M-V in C-PCM": 35.9}, "range_over_the_methods_kJ_per_mol": 26.6, "that_range_as_percent_of_ωB97M-V's_barrier": 64, "by_ωB97M-V_it_runs": "from the reactants' complex to saddle 2", "its_parts_by_ωB97M-V_kJ_per_mol": {"energy_in_a_vacuum": 21.1, "the_continuum": 24.2, "zero_point_energy": -5.0, "thermal_enthalpy": -0.2, "minus_T_times_entropy": 1.7}, "the_same_rise_by_the_structures'_B3LYP-D4_kJ_per_mol": 70.0}, "rates": [{"celsius": 25, "barrier_by_ωB97M-V_kJ_per_mol": 41.8, "log10_of_the_rate_per_second_with_1_mol_per_L_of_etchant": {"ωB97M-V": 5.5, "PBE0-D3(BJ)": 3.3, "r²SCAN-D4": 3.4, "LC-ωPBE-D3(BJ)": 1.8, "CCSD(T)": 4.1, "ωB97M-V in C-PCM": 6.5}, "log10_of_the_dilute_rate_constant_from_the_separate_reactants_by_ωB97M-V_L_per_mol_s": 6.0}, {"celsius": 80, "barrier_by_ωB97M-V_kJ_per_mol": 49.9, "log10_of_the_rate_per_second_with_1_mol_per_L_of_etchant": {"ωB97M-V": 5.5, "PBE0-D3(BJ)": 4.4, "r²SCAN-D4": 4.9, "LC-ωPBE-D3(BJ)": 2.0, "CCSD(T)": 4.2, "ωB97M-V in C-PCM": 7.2}}], "net_reaction": {"about": "That bond's reaction with the neutral reagent, between separate molecules in the continuum with no explicit water, each at 1 mol/L but for water, which is pure. Against eight measured equilibria, ωB97M-V's net reactions are 28 kJ/mol (109%) too favourable for the four in which HF replaces a borate's OH, and 6 (47%) off on average for the rest.", "smiles": "OO + O[Si](O)(O)[SiH3] >> OO[Si](O)(O)O + [SiH4]", "free_energy_at_25_C_kJ_per_mol": {"ωB97M-V": -105.8, "PBE0-D3(BJ)": -84.8, "r²SCAN-D4": -102.7, "LC-ωPBE-D3(BJ)": -89.7, "CCSD(T)": -103.0, "ωB97M-V in C-PCM": -110.8}, "energy_without_thermal_terms_by_ωB97M-V_kJ_per_mol": -100.7}, "starts_in_the_search": 9003, "series": ["Si–SiH₃, with OH or SiH₃ on the centre, in which what changes is the number of SiH₃ groups on the centre", "Si–SiH₃, with H or OH on the centre, in which what changes is the number of OH groups on the centre", "Si–SiH₃, with OH or F on the centre, in which what changes is the number of F groups on the centre", "M(OH)₃–M′H₃, in which what changes is the elements M and M′", "Si(OH)₃ bound to a larger piece of Si or SiGe, in which what changes is the group that leaves", "Si(OH)₃ bound to a substituted Si, in which what changes is the group that leaves", "Si(OH)₃ bound to a dopant, in which what changes is the group that leaves", "Si(OH)₃–SiH₃ with each etchant"], "structures_ang": {"the separate cluster": ["O -1.732 -1.015 0.006", "Si -0.203 -0.495 -0.323", "O 0.936 -1.598 0.124", "O -0.298 -0.325 -1.960", "Si 0.374 1.481 0.791", "H -1.951 -1.254 0.920", "H 0.886 -2.505 -0.220", "H 0.492 -0.037 -2.441", "H 0.319 1.281 2.263", "H -0.574 2.564 0.421", "H 1.750 1.904 0.418"], "the reactants' complex": ["O -0.386 0.686 -2.258", "Si 0.782 0.239 -1.162", "O 0.298 -0.980 -0.243", "O 2.050 -0.130 -2.181", "Si 1.360 2.117 0.135", "O -2.675 -0.140 -0.882", "O -2.251 -1.475 -0.524", "O 1.745 -3.215 -0.079", "O -2.413 1.045 1.509", "O -0.369 -0.571 2.280", "H -1.295 0.520 -1.918", "H -2.643 0.344 -0.005", "H 2.891 -0.371 -1.767", "H 1.903 3.230 -0.695", "H 0.172 2.652 0.859", "H 2.391 1.796 1.163", "H -1.245 -1.361 -0.427", "H 1.205 -2.380 -0.170", "H 1.843 -3.543 -0.984", "H -1.654 0.514 1.871", "H -2.046 1.932 1.370", "H -0.035 -0.732 1.347", "H 0.374 -0.177 2.761"], "saddle 1": ["O -2.954 0.123 -1.079", "Si -1.620 -0.768 -1.548", "O -2.083 -1.225 -3.100", "O -1.482 -2.239 -0.793", "Si 0.351 0.412 -1.930", "O -0.933 0.008 0.605", "O -0.652 -1.129 1.477", "O 2.072 -1.267 1.436", "O 0.049 2.110 1.731", "O 2.629 1.359 1.925", "H -2.830 0.406 -0.156", "H -2.891 -1.756 -3.172", "H -1.183 -2.131 0.142", "H 0.271 1.796 -1.392", "H 1.513 -0.267 -1.296", "H 0.693 0.551 -3.380", "H 0.340 -1.186 1.467", "H 2.312 -1.449 0.514", "H 2.344 -0.324 1.584", "H -0.365 1.278 1.306", "H -0.380 2.202 2.595", "H 3.106 1.792 1.201", "H 1.695 1.703 1.864"], "intermediate 1": ["O 1.670 -1.592 -1.744", "Si 1.343 -0.115 -0.989", "O 2.431 0.748 -2.049", "O -0.091 0.615 -1.552", "Si 2.486 0.848 0.857", "O 0.409 -0.971 0.351", "O -0.410 -2.124 -0.049", "O -2.448 -0.646 -1.074", "O -3.432 0.538 1.242", "O -1.057 -0.070 2.418", "H 1.087 -2.291 -1.401", "H 2.473 0.390 -2.950", "H 0.052 1.205 -2.306", "H 2.960 2.235 0.570", "H 1.740 0.931 2.146", "H 3.718 0.055 1.154", "H -1.238 -1.690 -0.392", "H -1.691 -0.064 -1.327", "H -2.862 -0.198 -0.300", "H -2.577 0.396 1.727", "H -3.514 1.499 1.154", "H -0.473 -0.348 1.661", "H -0.574 0.648 2.854"], "saddle 2": ["O 1.281 1.596 1.662", "Si 0.343 0.444 0.951", "O -0.598 0.934 -0.321", "O -0.137 -0.867 1.825", "Si -1.940 1.853 2.626", "O 1.545 -0.437 0.123", "O 2.269 0.382 -0.827", "O 1.624 -2.989 -0.954", "O 1.564 -1.045 -2.997", "O -1.047 -0.194 -2.803", "H 0.772 2.243 2.176", "H -1.350 1.481 -0.039", "H -0.866 -0.690 2.440", "H -3.167 2.474 1.979", "H -1.582 2.985 3.576", "H -2.645 0.940 3.618", "H 2.041 -0.079 -1.687", "H 1.542 -2.154 -0.440", "H 0.792 -3.461 -0.798", "H 0.609 -0.793 -3.029", "H 1.572 -1.881 -2.482", "H -0.938 0.179 -1.897", "H -1.683 -0.919 -2.701"], "intermediate 2": ["O -0.468 0.886 0.351", "Si 0.891 1.465 -0.346", "O 1.626 2.655 0.494", "O 0.551 2.075 -1.802", "Si 0.231 -0.527 3.216", "O 2.055 0.253 -0.399", "O 1.617 -0.802 -1.303", "O 0.047 -2.329 0.229", "O -1.099 0.624 -3.325", "O -1.977 -0.854 -1.154", "H -0.330 0.346 1.205", "H 1.775 2.541 1.444", "H -0.048 1.554 -2.410", "H 1.167 0.560 3.731", "H 1.024 -1.730 3.711", "H -0.798 -0.474 4.335", "H 1.098 -1.415 -0.699", "H 0.027 -1.811 1.071", "H -0.774 -2.050 -0.229", "H -1.487 0.010 -2.656", "H -0.609 0.054 -3.937", "H -1.594 -0.163 -0.564", "H -2.927 -0.869 -0.962"], "saddle 3": ["O 1.420 1.809 -0.197", "Si 1.511 0.277 -0.727", "O 1.907 0.156 -2.318", "O 2.669 -0.441 0.147", "Si -3.093 1.027 0.471", "O 0.048 -0.519 -0.652", "O -0.448 -0.506 0.726", "O -0.123 -3.126 1.199", "O -0.588 3.325 -1.135", "O 2.485 -3.089 0.423", "H 0.690 2.391 -0.535", "H 1.338 0.587 -2.973", "H 2.648 -1.435 0.245", "H -4.148 0.510 -0.482", "H -2.974 2.458 -0.031", "H -3.924 1.266 1.713", "H -1.503 0.086 0.634", "H -0.319 -2.154 1.091", "H -0.260 -3.310 2.141", "H -0.515 4.266 -0.909", "H -1.424 3.034 -0.724", "H 1.554 -3.182 0.759", "H 3.049 -3.431 1.133"], "the products' complex": ["O -0.213 1.285 0.579", "Si 1.306 0.651 0.649", "O 1.977 1.592 1.836", "O 1.461 -0.908 0.805", "Si -1.455 -1.544 2.850", "O 2.083 1.003 -0.828", "O 1.920 2.395 -1.229", "O -0.021 -2.230 -0.877", "O -1.449 -0.041 -1.518", "O -0.182 1.991 -2.875", "H -0.792 0.874 -0.101", "H 2.866 1.341 2.126", "H -2.007 -1.213 1.517", "H -0.544 -2.709 2.747", "H -2.576 -1.894 3.761", "H -0.728 -0.381 3.409", "H 1.157 2.315 -1.867", "H 0.593 -1.753 -0.219", "H 0.555 -2.535 -1.593", "H -2.397 -0.232 -1.579", "H -0.993 -0.916 -1.371", "H -0.662 1.227 -2.472", "H 0.098 1.682 -3.749"]}, "run_times": ["search by a learned potential (OrbMol-v2) plus a model of solvation, 3 runs (11 to 23 atoms): 36 to 1,217 s each on 16 vCPUs (AMD EPYC).", "convergence of saddles, with the descents to their ends, by B3LYP-D4 in C-PCM water, in PySCF, 4 runs (23 atoms): 390 to 754 s each on 8 vCPUs (AMD EPYC).", "relaxation of the lowest candidates by B3LYP-D4 in C-PCM water, in PySCF, 4 runs (23 atoms): 293 to 317 s each on 8 vCPUs (AMD EPYC).", "vibrations by B3LYP-D4 in C-PCM water, in PySCF, 7 runs (23 atoms): 447 to 709 s each on 16 vCPUs (AMD EPYC, Intel Xeon).", "relaxation of the lowest candidates by B3LYP-D4 in C-PCM water, in PySCF, 5 runs (4 to 12 atoms): 15 to 139 s each on 4 vCPUs (AMD EPYC).", "vibrations by B3LYP-D4 in C-PCM water, in PySCF, 5 runs (4 to 12 atoms): 13 to 170 s each on 4 vCPUs (AMD EPYC).", "search by a learned potential (OrbMol-v2) plus a model of solvation, 3 runs (4 to 10 atoms): 16 to 228 s each on 4 vCPUs (AMD EPYC).", "def2-TZVPD single points in PySCF, in four functionals in SMD water, and in ωB97M-V also in C-PCM and a vacuum, 12 runs (4 to 23 atoms): 22 to 803 s each on 4 vCPUs (AMD EPYC, Intel Xeon)."]}